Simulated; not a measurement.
{"formula": "C6H12Cl2GeSe2", "space_group": "Cmc2_1", "property": "band gap", "method": {"name": "HSE06, without phonons or spin–orbit coupling, but for the values that name the coupling", "program": "dft", "known_error": "In our tests on 150 semiconductors to which it gave 1 to 4 eV, HSE06 missed the measured gap by 0.3 eV on average, and was up to about 1 eV too narrow in ionic ones."}, "notes": ["HSE06's band edges were sought on its k-mesh, at points where the ground state's bands lie at or near their edges, and where its own levels pointed to a narrower gap. So a place that symmetry doesn't fix is usually taken from those bands, and is only rough.", "Coordinates of k are in the reciprocal axes of the conventional cell."], "values": {"band_gap_eV": 3.29, "gap_type": "indirect", "valence_top_at": "near k = (0.5, 0, 0)", "conduction_bottom_at": "zone-boundary point k = (0, 1, 0)", "least_direct_gap_eV": 3.35, "least_direct_gap_at": "zone-boundary point k = (0.5, 0.5, 0)", "band_gap_with_spin_orbit_eV": 3.27}, "structure": {"cell": {"a": 8.985, "b": 11.466, "c": 10.561}, "sites": [["Ge", "4a", 0, 0.0764, -0.003], ["C", "4a", 0, 0.2236, 0.5844], ["C", "4a", 0, 0.4255, 0.2939], ["C", "8b", 0.1446, 0.3796, 0.3491], ["C", "8b", 0.1447, 0.2846, 0.6169], ["H", "4a", 0, 0.1423, 0.6398], ["H", "4a", 0, 0.1959, 0.4852], ["H", "4a", 0, 0.4017, 0.1932], ["H", "4a", 0, 0.4791, 0.7974], ["H", "8b", 0.1504, 0.2845, 0.3481], ["H", "8b", 0.1475, 0.3112, 0.716], ["H", "8b", 0.2394, 0.2274, 0.5983], ["H", "8b", 0.2389, 0.413, 0.2948], ["Se", "8b", 0.1866, 0.4297, 0.5239], ["Cl", "4a", 0, 0.0931, 0.2169], ["Cl", "4a", 0, 0.2727, 0.9522]], "relaxed_in": "r²SCAN+rVV10", "starting_structure": "a measured one from the Crystallography Open Database"}, "ground_state": {"method": "r²SCAN+rVV10", "program": "dft", "energy_above_hull_meV_per_atom": 98, "band_gap_eV": 2.67, "magnetic_order": "none"}, "notes_on_the_results": {"notes": ["The gap with spin–orbit coupling is HSE06's, less the 0.02 eV that the coupling takes from the gap in r²SCAN on this structure."]}, "run_times": {"this_property": ["HSE06 single point with band energies (46 atoms, 24 k-points, bands at 3 k-points): 53 s on 32 vCPUs (AMD EPYC).", "r²SCAN single point (46 atoms, 24 k-points): 29 s on 4 vCPUs (AMD EPYC).", "r²SCAN single point (46 atoms, 96 k-points): 24 s on 16 vCPUs (AMD EPYC).", "r²SCAN single point with band energies, 3 runs (46 atoms, 24 k-points): from 18 s (bands at 9 k-points) to 25 s (bands at 43 k-points) on 16 vCPUs (AMD EPYC), summing to 62 s.", "r²SCAN+SOC single point with band energies (46 atoms, 24 k-points, with a search for the band edges over many further k-points): 1.8 min on 16 vCPUs (AMD EPYC).", "Together these used 82 vCPU-minutes.", "Of these, the runs added for a study of the band edges with spin–orbit coupling (methods run: r²SCAN, r²SCAN+SOC) used 54 vCPU-minutes.", "A calculation may also rest on runs that weren't added for it."]}}